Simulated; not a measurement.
{"formula": "Dy3Ni13B2", "space_group": "P6/mmm", "property": "core-level shift in X-ray photoemission", "of": {"line": "Ni 2p", "reference": "NiAl, in space group 221"}, "method": {"name": "r²SCAN without spin–orbit coupling, with a core electron lifted to the Fermi level on one atom in a supercell of 108 atoms, and the valence electrons relaxed (ΔSCF). Our own script subtracts the reference crystal's result", "program": "VASP 6.6.1", "known_error": "Our only tests on magnets were ten lines of Fe, Co, Ni, NiO, Co₃Sn₂S₂, CuBi₂O₄ and VN (to which r²SCAN gives moments), of which divalent Cu's lay 1.5 eV below the measured one, and the others from 0.7 below to 0.4 above, while in ionic oxides without moments most lines were about 1 eV too high."}, "notes": ["A positive shift is a higher binding energy than the reference's. The initial-state part is from the level's depth in the ground state, and the screening part is positive where the hole is screened less well than in the reference. Satellites, vibrations and surfaces are left out.", "The level's depth is from the crystal's own cell, and the screening part from two runs of the supercell with the same settings, with the hole and without. There the hole's atom is a species of its own, and the others may have softer PAW files.", "The reference was calculated at its measured structure.", "The remaining notes are on the crystal's structure and ground state.", "Dy is calculated as trivalent, with its 4f electrons held in the core, so their moment and levels are left out. Its PAW file is pslibrary's, regenerated with an added f projector that was set by agreement with VASP."], "caution": "Some of these results are doubtful; see the notes after them.", "structure": {"cell": {"a": 4.895, "c": 10.793}, "sites": [["Dy", "1a", 0, 0, 0], ["Dy", "2e", 0, 0, 0.3274], ["Ni", "3g", 0.5, 0, 0.5], ["Ni", "4h", "1/3", "2/3", 0.3198], ["Ni", "6i", 0.5, 0, 0.134], ["B", "2c", "1/3", "2/3", 0]], "relaxed_in": "r²SCAN", "starting_structure": "a calculated one from the Materials Project"}, "values": {"binding_energy_shift_eV": null, "counted_from": "the Fermi level", "reference_counted_from": "the Fermi level"}, "ground_state": {"method": "r²SCAN", "program": "our DFT code", "energy_above_hull_meV_per_atom": 3, "magnetic_order_without_4f_moments": "antiferromagnetic", "kind_of_order_is_decided_in_this_method": false}, "notes_on_the_results": {"notes": ["Without any hole, VASP's electrons ended with other moments or a much narrower gap, and so not in the crystal's own state. These numbers are that other state's, and aren't counted as this crystal's values.", "These are the figures that aren't counted. Ni1: 852.20 eV, which is 0.60 lower than in NiAl: −0.08 from the level's depth in the ground state, and −0.52 from the screening of the hole. Ni2: 852.01 eV, which is 0.79 lower than in NiAl: −0.45 from the level's depth in the ground state, and −0.34 from the screening of the hole. Ni3: 852.81 eV, which is 0.01 higher than in NiAl: +0.16 from the level's depth in the ground state, and −0.15 from the screening of the hole. Their mean over the atoms is 852.42 eV, which is 0.38 lower than in NiAl: −0.08 from the level's depth in the ground state, and −0.30 from the screening of the hole.", "The spins were started in the crystal's antiferromagnetic order. The reference, NiAl, is calculated with no moments allowed, so any shift includes what the moments themselves do. The calculated moment on Ni, if it is real, would split the line into a multiplet. That is left out, since the level is averaged over both spins, so a spectrum's tallest peak may lie elsewhere. The hole changes its atom's valence moment from 0.5 to 0.0 μB at Ni1. A real line then has satellites, and this is the energy of its best screened part.", "The remaining notes are on the crystal's structure and ground state.", "The magnetic order is undecided, since the lowest states are too close to rank with confidence. DFT often gives a metal weak moments, outside its 4f shells, that the real one lacks, so this one's may not be real. In the real crystal, ordered 4f spins can induce such weak moments, and set their order."]}, "run_times": {"this_property": ["VASP, r²SCAN ground state with its core levels, 2 runs: 33 s (2 atoms, 8,788 k-points) and 71 min (36 atoms, 300 k-points, spin-polarised) on 16 vCPUs (Intel Xeon).", "VASP, r²SCAN ΔSCF core-level binding energy from a ground state and a core-hole run (108 atoms, 32 k-points, spin-polarised): 6.6 h on 32 vCPUs (Intel Xeon).", "VASP, r²SCAN ΔSCF core-level binding energy from a ground state and a core-hole run, 3 runs: from 3.7 min (32 atoms, 4×4×4 k-mesh) to 3.8 h (108 atoms, 32 k-points, spin-polarised) on 16 vCPUs, summing to 7.4 h.", "Together these used 351 vCPU-hours.", "Its runs, timed or not, include those on its reference."]}}